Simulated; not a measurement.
{"formula": "PbGd2I2", "space_group": "P-3m1", "property": "orbital make-up of the electronic states", "method": {"name": "r²SCAN+rVV10, with Löwdin's projections of the states", "program": "our DFT code", "known_error": "In our tests on 61 crystals, our DFT code and VASP agreed within 0.05 eV on a centre and 1 point on a share nine times in ten, but another choice of orbitals often changes a share by 10 to 60% of itself, and typically moves a centre by 0.1 eV, or by 0.3 for an early metal's d and 0.7 for a metal's p."}, "notes": ["Our DFT code projects the states on free atoms' orbitals, made orthogonal by Löwdin's method, and our own script averages over energy, so counts and shares are approximate.", "A shell's centre is the mean energy of the middle 80% of its filled states, over all its element's atoms, and its marks are the means around their 10% and 90% points. Its count includes its share of the bonds, so a formally empty shell has one too.", "r²SCAN puts Gd's filled 4f states about 3 eV too high, and its empty ones too low.", "Energies are from the valence-band top, and states are counted down to −12 eV, or −17 for Pb 6s, Pb 6p, Gd 5d and I 5p. A shell may have gaps between its marks, so its centre is a mean and needn't be a level. Weight in a distant band can pull a mark far out, and the centre too.", "The shares of the highest filled and the lowest empty state are means over any states that are degenerate with them. Those within 0.3 eV can differ, since a flatter band nearby can outweigh that state.", "The rest of the states lies in shells that aren't named, such as most elements' outer s, or in no orbital, as between the atoms. Most metals' empty p shells aren't projected on, so their neighbours' counts and shares take in part of that weight.", "The d shell of Gd is wide enough to take in part of the neighbours' states, so its weight in the filled states can be too high.", "These states are calculated without spin–orbit coupling, which would split Gd 4f, I 5p and Pb 6p, and could mix or swap the make-up of the band edges.", "The remaining notes are on the crystal's structure and ground state.", "Without spin–orbit coupling, the gap in r²SCAN+rVV10 of a compound of Pb, Bi or Po can be far wider than the real one, as it is in PbTe and Bi₂Te₃.", "With spin–orbit coupling a gap in r²SCAN+rVV10 is usually too narrow, so it needn't be nearer the real one than the gap without.", "r²SCAN+rVV10 can choose the wrong magnetic order, or give one to a crystal that really has none."], "structure": {"cell": {"a": 4.425, "c": 10.723}, "sites": [["Pb", "1a", 0, 0, 0], ["Gd", "2d", "1/3", "2/3", 0.1612], ["I", "2d", "1/3", "2/3", 0.6595]], "relaxed_in": "r²SCAN+rVV10", "starting_structure": "a calculated one from the Alexandria database"}, "values": {"filled_shells": {"Pb 6s": {"electrons_per_atom": 1.4, "centre_eV": -8.36, "lower_mark_eV": -8.8, "upper_mark_eV": -7.4}, "Pb 6p": {"electrons_per_atom": 3.2, "centre_eV": -1.27, "lower_mark_eV": -2.8, "upper_mark_eV": -0.5}, "Gd 5d": {"electrons_per_atom": 1.9, "centre_eV": null, "lower_mark_eV": null, "upper_mark_eV": -0.5}, "Gd 4f": {"electrons_per_atom": 7.1, "centre_eV": -5.9, "lower_mark_eV": -5.9, "upper_mark_eV": -5.9}, "I 5p": {"electrons_per_atom": 5.3, "centre_eV": -3.93, "lower_mark_eV": -4.7, "upper_mark_eV": -3.0}}, "shares_within_0.3_eV_of_the_valence_band_top_percent": {"Gd 5d": 46, "Pb 6p": 38, "I 5p": 8, "Gd 4f": 6, "the rest": 1}, "shares_within_0.3_eV_of_the_conduction_band_bottom_percent": {"Gd 5d": 84, "Gd 4f": 4, "I 5p": 4, "Pb 6p": 4, "the rest": 4}, "shares_of_the_highest_filled_state_percent": {"Gd 5d": 40, "Pb 6p": 37, "I 5p": 13, "Gd 4f": 9, "the rest": 1}, "shares_of_the_lowest_empty_state_percent": {"Gd 5d": 90, "I 5p": 3, "Pb 6p": 2, "Gd 4f": 1, "the rest": 4}}, "ground_state": {"method": "r²SCAN+rVV10", "program": "our DFT code", "energy_above_hull_meV_per_atom": 0, "magnetic_order": "antiferromagnetic"}, "notes_on_the_results": {"notes": ["Part of Gd 5d lies far down, among the s bands, which pull its lower mark down to −9.0 eV, and can pull its centre too, which comes out at −2.63 eV, so neither is given as a value."]}, "run_times": {"this_property": ["Our DFT code, r²SCAN+rVV10 single point with density of states (5 atoms, 192 k-points, 1,350-point k-mesh for the density of states, spin-polarised): 46 s on 16 vCPUs (AMD EPYC)."]}}